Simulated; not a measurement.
{"formula": "La6Al2GeS14", "space_group": "P3", "property": "large polarons", "method": {"name": "r²SCAN, by Fröhlich's model and Feynman's solution of it, from the band masses, the Born charges and the vibrations at Γ", "program": "dft", "known_error": "In our tests on six simple semiconductors and halides, the electrons' coupling lay within 20% of the value that follows from measurements in five (listed by Devreese, arXiv:cond-mat/0004497) and was half of it in CuCl (whose measured phonon we took from memory), and holes, edges of d or f bands and compounds of Pb, Bi or Po weren't tested."}, "notes": ["Masses are in electron masses, at the polar phonons' energy from each band edge, and α is the Fröhlich coupling. The model leaves out short-range forces, which can trap a carrier whatever its α.", "Here k is in the reciprocal vectors of the cell that is given.", "The remaining notes are on the crystal's structure and ground state.", "The gap in r²SCAN is typically 20 to 30% too narrow, by our tests."], "structure": {"cell": {"a": 10.289, "c": 5.936}, "sites": [["La", "3d", 0.102, 0.2993, 0], ["La", "3d", 0.4598, 0.4321, 0.5129], ["Al", "1a", 0, 0, 0.586], ["Al", "1b", "1/3", "2/3", 0.7409], ["Ge", "1c", "2/3", "1/3", 0.0893], ["S", "1a", 0, 0, 0.2146], ["S", "1c", "2/3", "1/3", 0.7216], ["S", "3d", 0.1026, 0.5805, 0.9676], ["S", "3d", 0.1825, 0.4351, 0.512], ["S", "3d", 0.231, 0.1462, 0.7311], ["S", "3d", 0.4407, 0.1857, 0.2361]], "relaxed_in": "r²SCAN", "starting_structure": "a guess, made by putting other elements into another crystal's structure, and relaxing or resizing it with learned potentials"}, "values": {"electron_frohlich_coupling": null, "electron_polaron_binding_meV": null, "electron_polaron_mass_m_e": null, "hole_frohlich_coupling": 1.85, "hole_polaron_binding_meV": 64, "hole_polaron_mass_m_e": 1.2, "mean_longitudinal_polar_phonon_meV": 33}, "ground_state": {"method": "r²SCAN", "program": "dft", "energy_above_hull_meV_per_atom": 1, "magnetic_order": "none"}, "notes_on_the_results": {"notes": ["ε∞ is 6.27 and ε₀ is 16.7, and 1/ε∞ − 1/ε₀, as a mean over directions, is 0.0994. The longitudinal polar modes that screen most lie between 19 and 54 meV.", "Electrons, at K: the conductivity mass is 0.94, and α uses ⟨√m⟩² = 0.94. Summed over the polar modes, α is 1.99, and with a mean phonon of 33 meV the length √(ħ/2mω) is 11.0 Å. The polaron is bound by 68.1 meV, and its mass is 1.4. None of these numbers for the electrons counts as a value, since in r²SCAN another valley at a point near k = (0.66, −0.33, 0.48), or a flat stretch of the band, lies within 0.05 eV of their edge, and the model leaves that out.", "Holes, at Γ: the conductivity mass is 0.66, and α uses ⟨√m⟩² = 0.85. Summed over the polar modes, α is 1.85, and with a mean phonon of 34 meV the length √(ħ/2mω) is 11.5 Å. The polaron is bound by 64.4 meV, and its mass is 1.2. With the band's anisotropy, the coupling is taken to add to the polaron's mass as α = 2.72 would in a round band. By direction and band, the masses run from about 0.25 to 1.8 or more, so one mass stands for them only roughly."]}, "run_times": {"this_property": ["r²SCAN DFPT Γ-point phonons, permittivity and Born charges with their ground state (23 atoms, 36 k-points, further k-points of its own for the field's response): 1.8 min on 16 vCPUs (AMD EPYC).", "r²SCAN single point with band energies, 4 runs (23 atoms, 24 k-points): from 22 s (bands at 21 k-points) to 2.8 min (bands at 393 k-points) on 16 vCPUs, summing to 4.2 min.", "r²SCAN single point with band energies (23 atoms, 24 k-points, bands at 1 k-point): 13 s on 4 vCPUs (AMD EPYC).", "Together these used 97 vCPU-minutes."]}}